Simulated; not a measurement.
{"formula": "BaCoS2", "space_group": "P2_1/m", "property": "band gap", "method": {"name": "HSE06, without phonons or spin–orbit coupling", "program": "dft", "known_error": "In our tests on 44 magnetic insulators of 3d metals, HSE06 missed the measured gap, mostly an edge of absorption, by 0.7 eV on average, and was usually too wide."}, "notes": ["Whether the gap is direct is judged in the zone of the magnetic cell, which is twice as large as the crystal's primitive cell and folds its bands.", "HSE06 can open a false gap in a magnetic chalcogenide, pnictide or intermetallic compound of V, Cr, Fe, Co or Ni that is really a metal, or make a real gap far too wide: in one of our tests three times the measured one.", "The remaining notes are on the crystal's structure and ground state.", "r²SCAN's large moments can open a gap in a chalcogenide or pnictide of Fe, Co or Ni that is really a metal, as FeSe is, though a real gap may also be over twice as wide.", "r²SCAN can choose the wrong magnetic order, or give one to a crystal that really has none."], "caution": "The crystal's structure or ground state is in some doubt; see the notes after the results.", "structure": {"cell": {"a": 4.764, "b": 4.343, "c": 8.952, "beta": 90.95}, "sites": [["Ba", "2e", 0.2345, 0.25, 0.3038], ["Co", "2e", 0.2757, 0.25, 0.91], ["S", "2e", 0.2524, 0.25, 0.6548], ["S", "2e", 0.7546, 0.25, 0.9821]], "relaxed_in": "r²SCAN", "starting_structure": "a measured one from the Crystallography Open Database"}, "values": {"band_gap_eV": 2.13, "gap_type": "indirect", "least_direct_gap_eV": 2.23}, "ground_state": {"method": "r²SCAN", "program": "dft", "energy_above_hull_meV_per_atom": 53, "band_gap_eV": 0.58, "magnetic_order": "antiferromagnetic"}, "notes_on_the_results": {"notes": ["The remaining notes are on the crystal's structure and ground state.", "The crystal's relaxation began in space group Cmme with 8 atoms in the primitive cell, and didn't keep that symmetry.", "Against the structure on which the magnetic orders were first compared, the lowest one's relaxation strains the crystal by up to 6.0% and shifts atoms by up to 0.16 Å."]}, "run_times": {"this_property": ["HSE06 single point with band energies (16 atoms, 20 k-points, bands at 3 k-points, spin-polarised): 11 min on 16 vCPUs (AMD EPYC)."]}}